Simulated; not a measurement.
{"formula": "SrSO4", "space_group": "Pnma", "property": "the electronic and static permittivities, Born charges and optical vibrations at Γ", "method": {"name": "the dielectric response, starting from the crystal as relaxed in LDA", "program": "our DFT code", "run_in": "LDA", "as_run": ["Our DFT code calculated the response to a field and the vibrations at Γ by perturbation theory in LDA, for the relaxed crystal."], "by_quantity": ["birefringence: LDA, of the electrons alone, at long wavelengths; in size", "refractive index: LDA, of the electrons alone, at long wavelengths"], "in_general": "Perturbation theory gives the electronic permittivity and, except in most magnets, the Born charges. Where it can't take the ground state's functional, another stands in. Harmonic vibrations give the ions' part. Against measurements, r²SCAN's electronic permittivity was typically 5% off (HSE06's 2%), at worst 31% high or 66% low, and the top frequency 3%. Across 120 crystals, r²SCAN's static permittivity was typically 4% off below 20, and 21% above. Our DFT code gives the electrons' response and force constants. A repeat uses VASP. Our own scripts take slopes where runs give only forces or Berry phases, impose symmetry and sum rules, find the modes, and apply Gonze and Lee's formulas."}, "notes": ["Our DFT code calculated the response to a field and the vibrations at Γ by perturbation theory in LDA, for the relaxed crystal."], "caution": "Some of these results are doubtful; see the notes after them.", "structure": {"cell": {"a": 8.204, "b": 5.233, "c": 6.747}, "sites": [["Sr", "4c", 0.1832, 0.25, 0.1569], ["S", "4c", 0.0638, 0.25, 0.6846], ["O", "4c", 0.1987, 0.25, 0.5403], ["O", "4c", 0.4038, 0.25, 0.911], ["O", "8d", 0.0791, 0.0203, 0.8132]], "relaxed_in": "LDA", "starting_structure": "a measured one from the Crystallography Open Database"}, "values": {"electronic_permittivity": 2.93, "static_permittivity": null, "refractive_index": 1.712, "birefringence": 0.015, "lowest_optical_vibration_at_Γ_in_cm⁻¹": -27, "highest_vibration_at_Γ_without_the_longitudinal_shift_in_cm⁻¹": 1243, "highest_vibration_at_Γ_with_the_longitudinal_shift_in_cm⁻¹": 1262}, "notes_on_the_results": {"notes": ["Electronic permittivity ε∞, with the ions held: 2.96 along a, 2.92 along b and 2.91 along c, with a mean of 2.93. Well below the gap and above the vibrations, the mean gives a refractive index of 1.712, and the birefringence is 0.015.", "Born charges in e, as means over directions: Sr +2.67 (principal values +2.48, +2.57 and +2.97), S +3.54, O1 −1.52 (principal values −2.21, −1.20 and −1.13), O2 −1.52 (principal values −2.51, −1.05 and −1.00), O3 −1.59 (principal values −2.28, −1.28 and −1.20).", "The static permittivity is too unsure to count as a result. A vibration at Γ is imaginary, at 27i cm⁻¹, so in LDA the crystal would distort, unless zero-point motion or heat holds it. The ions' response holds only at a minimum. Moving the atoms along the vibration at 27i cm⁻¹ would lower the space group to P2_1/c. As calculated, the static permittivity would be 8.21 along a, 108 along b and 8.91 along c, with a mean of 41.9.", "Optical vibrations at Γ, without the longitudinal shift, run from 27i to 1243 cm⁻¹, and number 69. The lowest one's kinetic energy is 60% Sr and 40% O, and the highest one's 56% O and 44% S. With the field that a long polar wave brings, the highest frequency in any direction is 1262 cm⁻¹.", "By site, the lowest vibration's kinetic energy is 60% Sr, 20% O2 and 15% O3."], "on_the_method": {"caveats": ["The static permittivity is too unsure to count as a result. A vibration at Γ is imaginary, at 27i cm⁻¹, so in LDA the crystal would distort, unless zero-point motion or heat holds it."]}}, "run_times": {"this_calculation": ["Our DFT code, LDA DFPT Γ-point phonons, permittivity and Born charges with their ground state (24 atoms, 36 k-points): 3.5 min on 16 vCPUs (Intel Xeon)."]}}